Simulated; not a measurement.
{"series": "Capture at the levels of Zn_Ga–v_Ga in crystalline InGaZnO₄, with Ga and Zn ordered in rows", "what_changes": "the charge", "about": "These values are gathered from the members' own records, and the series may have further members that aren't given here. A pair of members is compared in the methods that have both. The methods disagree on it if two put it in opposite orders, each by more than any stated margin, and it's otherwise too close to tell if one is within that margin. Signs are counted likewise. A percentage is null where the mean size is within the margin. Agreement between methods doesn't show that they're right.", "quantities": [{"quantity": "the level above the valence band, in eV", "methods_and_checks": ["DFT, in supercells of 120 to 224 sites, with the screened hybrid HSE06, r²SCAN with 1/ε∞ of exact exchange (DD-r²SCAN), the middle-range hybrid HISS and plain r²SCAN. Each has its own band edges and its own curves, along the line between the two charges' minima. A small v is a vacancy. HSE06's levels passed their lab check, missing 55 measured ones, mostly in Si, Ge and GaN, by 0.13 eV on average (10% of the gap), while HISS's and r²SCAN's failed it. HSE06's differences within a host missed by 0.14 eV, nearly their own mean size, its only three in oxides were about 0.4 eV too shallow, and no gate oxide or silicon nitride was checked."], "members": [{"member": "(+2/+1)", "note": "Its own record has further notes. It's outside the gap in r²SCAN. The search for starts, in HSE06 or r²SCAN, met a state well under its own lowest Zn_Ga–v_Ga(+2), at this charge or another, in which the host had rearranged further or another defect had formed. That state wasn't taken as a start. The search for starts, in HSE06 or r²SCAN, met a state well under its own lowest Zn_Ga–v_Ga(+1), at this charge or another, in which the host had rearranged further or another defect had formed. That state wasn't taken as a start.", "HSE06": 0.16}, {"member": "(0/-1)", "note": "Its own record has further notes.", "HSE06": 1.6, "DD-r²SCAN": 2.15}, {"member": "(-1/-2)", "note": "-2 is never the stable charge. Its own record has further notes.", "HSE06": 2.26, "DD-r²SCAN": 2.89, "HISS": 2.9, "r²SCAN": 1.25}]}, {"quantity": "the mean of the two charges' relaxation energies, in eV", "methods_and_checks": ["DFT, in supercells of 120 to 224 sites, with the screened hybrid HSE06, r²SCAN with 1/ε∞ of exact exchange (DD-r²SCAN), the middle-range hybrid HISS and plain r²SCAN. Each has its own band edges and its own curves, along the line between the two charges' minima. A small v is a vacancy. These missed their lab check: 20 in HSE06, mostly in GaN, were too large by 0.17 eV on average (53% of their mean), as an offset and not a factor, though changes within a host were good to 28%."], "members": [{"member": "(+2/+1)", "note": "Its own record has further notes. HSE06's rests on an extended curve."}, {"member": "(0/-1)", "note": "Its own record has further notes.", "HSE06": 1.54, "DD-r²SCAN": 1.68, "r²SCAN": 1.04}, {"member": "(-1/-2)", "note": "-2 is never the stable charge. Its own record has further notes. r²SCAN's rests on an extended curve.", "HSE06": 1.56, "DD-r²SCAN": 1.66, "HISS": 1.7, "r²SCAN": 1.19}]}, {"quantity": "the classical barrier to capturing an electron, in eV, where the level is in the gap and the curves give one under 2.5", "methods_and_checks": ["DFT, in supercells of 120 to 224 sites, with the screened hybrid HSE06, r²SCAN with 1/ε∞ of exact exchange (DD-r²SCAN), the middle-range hybrid HISS and plain r²SCAN. Each has its own band edges and its own curves, along the line between the two charges' minima. A small v is a vacancy. These missed their lab check: half of 16 in HSE06 were 0.12 to 2.3 eV where the measured activation energy is under 0.09, so a high one doesn't show that the real capture is slow."], "members": [{"member": "(+2/+1)", "note": "Its own record has further notes. HSE06's rests on an extended curve."}, {"member": "(0/-1)", "note": "Its own record has further notes. r²SCAN's rests on an extended curve.", "HSE06": 0.02, "DD-r²SCAN": 0.0, "r²SCAN": 0.01}, {"member": "(-1/-2)", "note": "-2 is never the stable charge. Its own record has further notes.", "DD-r²SCAN": 0.04, "HISS": 0.04}]}, {"quantity": "the classical barrier to capturing a hole, in eV, where the level is in the gap and the curves give one under 2.5", "methods_and_checks": ["DFT, in supercells of 120 to 224 sites, with the screened hybrid HSE06, r²SCAN with 1/ε∞ of exact exchange (DD-r²SCAN), the middle-range hybrid HISS and plain r²SCAN. Each has its own band edges and its own curves, along the line between the two charges' minima. A small v is a vacancy. These missed their lab check: half of 16 in HSE06 were 0.12 to 2.3 eV where the measured activation energy is under 0.09, so a high one doesn't show that the real capture is slow."], "members": [{"member": "(+2/+1)", "note": "Its own record has further notes."}, {"member": "(0/-1)", "note": "Its own record has further notes. HSE06's rests on an extended curve.", "HSE06": 0.01, "r²SCAN": 0.0}, {"member": "(-1/-2)", "note": "-2 is never the stable charge. Its own record has further notes. HSE06's, DD-r²SCAN's, HISS's and r²SCAN's rest on an extended curve.", "r²SCAN": 0.04}]}]}